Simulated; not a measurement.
{"formula": "Na2GeP2", "space_group": "Ibam", "property": "electric field gradients and quadrupole couplings", "method": {"name": "r²SCAN", "program": "dft", "known_error": "In our tests on 74 crystals, 83 quadrupole couplings of various elements lay typically 10% from the measured ones, and within 25% four times in five, though small ones can be far off."}, "notes": ["The gradients are for atoms at rest. Vzz is the tensor's principal value of largest size. A coupling is the size of eQVzz/h, for the isotope's tabulated quadrupole moment Q (Stone, IAEA, INDC(NDS)-0833, 2021)."], "caution": "Some of these results are doubtful; see the notes after them.", "values": {"sites": {"Na": {"Vzz_1e21_V_per_m2": -1.46, "asymmetry": 0.99, "isotope": "23Na", "quadrupole_coupling_size_MHz": 3.66, "highest_NQR_line_MHz": 2.11}, "Ge": {"Vzz_1e21_V_per_m2": -1.46, "asymmetry": 0.93, "isotope": "73Ge", "quadrupole_coupling_size_MHz": 6.94, "highest_NQR_line_MHz": 1.07}, "P": {"Vzz_1e21_V_per_m2": -8.6, "asymmetry": 0.9}}}, "structure": {"cell": {"a": 6.568, "b": 11.237, "c": 6.258}, "sites": [["Na", "8j", 0.1408, 0.359, 0], ["Ge", "4a", 0, 0, 0.25], ["P", "8j", 0.1943, 0.1061, 0]], "relaxed_in": "r²SCAN", "starting_structure": "a calculated one, made by putting other elements into a structure from the Materials Project or the Crystallography Open Database and relaxing it with the learned potential PET-OMat"}, "ground_state": {"method": "r²SCAN", "program": "dft", "energy_above_hull_meV_per_atom": 33, "magnetic_order": "none"}, "notes_on_the_results": {"notes": ["Where the asymmetry is near 1, Vzz's sign and axis say little.", "The remaining notes are on the crystal's structure and ground state.", "At its size, the gap in r²SCAN is typically 20 to 40% too narrow, by our tests, and can be under half the real one."]}, "run_times": {"this_property": ["r²SCAN single point with electric field gradients (10 atoms, 180 k-points): 13 s on 4 vCPUs (Intel Xeon)."]}}